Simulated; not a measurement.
{"title": "Selective deposition: Hf(NMe₂)₄ [tetrakis(dimethylamido)hafnium] on a layer of the inhibitor imidazole on amorphous HfO₂ with 6.7 OH per nm²", "layer": {"each_molecule_binds_by": "imidazole + OH* → C₃H₃N₂* + H₂O", "molecules_in_the_full_cell": 4, "molecules_per_nm2": 3.3, "note": "The layer is taken as given here, whether or not it would form and last at a process's temperature. Its groups differ in their H atoms, and by their shortest bonds the cell has 3 C₃H₃N₂ and 1 C₃H₄N₂."}, "notation": "A star marks what is bound to the surface, and an inhibitor's group is written as its formula in square brackets.", "series": [{"series": "Selective deposition: Hf(NMe₂)₄ [tetrakis(dimethylamido)hafnium] on a layer of imidazole on each surface", "what_changes": "the surface"}, {"series": "Selective deposition: each precursor on a layer of imidazole on amorphous HfO₂ with 6.7 OH per nm²", "what_changes": "the precursor"}, {"series": "Selective deposition: Hf(NMe₂)₄ [tetrakis(dimethylamido)hafnium] on a layer of each inhibitor on amorphous HfO₂ with 6.7 OH per nm²", "what_changes": "the inhibitor"}], "method": {"slab": "The slab was cut from a glass that the learned potential PET-MAD-S 1.6 quenched from the melt, and that r²SCAN+rVV10 relaxed to zero stress. Its lower part is held, and carries three split water molecules. That potential placed the water, and annealed the slab, and r²SCAN+rVV10 then chose among several forms. Learned potentials proposed the layer's packing. For this record DFT relaxed all but the 49 held atoms of the slab's 129 (Hf₂₈C₁₂H₂₂N₈O₅₉), in a periodic cell of 11.05 by 10.82 Å at 92° (1.19 nm²) that is 32.5 Å high. Those atoms and that height are the full layer's.", "dft": "Plane-wave PAW DFT, with a cutoff of 540 eV (around which the plane waves fade out), the Γ point alone, Gaussian smearing of 0.01 eV and a dipole correction. Each gas is one molecule in a box, at the same cutoff. Structures were converged on r²SCAN+rVV10's own forces, to 0.05 eV/Å, or at worst 0.1, unless a doubt says otherwise, by our optimiser, in which a learned potential only chooses the next point. Each energy is then a single point with a search for lower electronic states, magnetic ones included. The values in HSE06-D3(BJ), optB88-vdW, rev-vdW-DF2 and ωB97M-V are such single points on r²SCAN+rVV10's structures, and not those methods' own minima or saddles.", "search": "The structures were proposed by the potential PET-MAD (PET-MAD-S 1.6, learned from r²SCAN without spin), with D3(BJ) added. For binding, the whole precursor was dropped on the layer from up to 32 starts, and the lowest were briefly annealed with the layer. A reaction's own start counts as bound too, unless the potential's way in to it has a hump that would hinder it. A lower start behind such a hump is noted, or listed as a reaction if it binds by over 1.8 eV. Each search's energies count from the lowest, in DFT, of a few forms of the layer alone, among them any lower one that it had itself made. These reactions were searched, unless a note says otherwise: the sort that is fastest on the clean face and up to two others, at the roomiest places that the layer leaves, and the likeliest of a few sorts of attack on the inhibitor. For each, the precursor was lowered into the layer from up to 32 starts, held with its bonds half made, and annealed. The lowest structures were climbed to saddles, or scanned along those bonds. Where the top was low, the precursor was also drawn back out by stages, to look for a higher point on its way in. DFT then converged the best path's top and its products, but didn't follow the path between them. A saddle has a negative curvature in DFT along the reacting bonds, and may have soft unstable motions besides. Where none was reached, the top is a structure that springs held, without the springs' energy, which can lie above or below the true saddle. Where the way in has a top too, the values are for the one whose free energy at 500 K is estimated to be higher, and each rate takes whichever is higher by its own method and temperature. A second learned potential also annealed some of the best structures, and its structure is used where DFT found that clearly lower. A lower pose or path, or another reaction altogether, may exist.", "states": "All of these are r²SCAN+rVV10's, unless a key names another method. An atom's number is its place in the cell, and a bonded neighbour is any atom within about 1.3 times the sum of the covalent radii, which at a saddle can be a mere contact. Energies count from the surface before the step, with any arriving gas far away. A slab's gap and edges are those of the whole thin slab at its k-points, surface states and underside included, so they aren't the material's own. The dipole is the whole cell's, and is positive where its positive end is on top. The room above a site is the mean distance to the inhibitors' nearest heavy atom from points 1.5, 3 and 4.5 Å above it, each counted up to 6 Å. Positions are those of the precursor and the atoms that hold it, with the vacuum along +z.", "rates": "Rates are by transition-state theory, from each named method's energies on r²SCAN+rVV10's structures, with a value for each temperature. The spread is the range of the methods' logarithms. rev-vdW-DF2 and optB88-vdW are close kin, so their agreement shows little. Gases are ideal, with their translation, rigid rotation, symmetry number and spin. Calculated vibrations are r²SCAN+rVV10's harmonic ones, of the whole molecule and of the surface's light atoms that it engages. A small imaginary one counts as real, and any under 50 cm⁻¹ is raised to that. Estimated vibrations come from a rule of ours, which turns a gas's rigid motions into soft vibrations and is fitted to calculated ones, so their prefactors are only typical ones. On 919 calculated states, most of them outside that fit, it misses the free energy's thermal part by 12% on average (about 13-fold in a rate at 280 °C), and by far more with bulky ligands, so it's shifted to match a like calculated state where there is one. For a bulky precursor that is bonded or reacting on an insulator's layer, that shift instead comes from fits of ours to how tightly its structure is held, made on about 4,000 calculated states. With each face left out in turn, they miss those states' thermal part by 5% on average (about threefold in a rate at 250 °C). They're less sure in the most crowded states, and at a top that is no saddle. Every site is taken to cover 0.2 nm², to match the calculated one, to ignore its neighbours and to trap each molecule that strikes it while it's empty. Desorption follows from that by detailed balance. “At once” marks a constant over kT/h, about 10¹³ s⁻¹, where this theory fails and no spread is given. A reaction's rate is how fast an unreacted site is converted for good, if that were its only reaction. A product can fall back until its by-product leaves, or until a further step uses it up, which is assumed to take a second. Only the time that a site spends unreacted is counted, so a rate can exceed that step's. A reaction with no barrier, whose product lies below the bound molecule, is taken straight from the gas, with no wait as that molecule, so its rate is an upper limit. The rate includes the wait for a molecule, so it can't exceed the collisions, and methods that all reach that limit may still differ on the barrier. Tunnelling, other conformers and a weakly bound molecule's free gliding are left out, so the spread isn't the whole error. These are single steps on an ideal face, and not rates of growth."}, "known_errors": ["This method's transition states missed our check against measurements: r²SCAN+rVV10 put 18 of 19, mostly of small molecules on silicon and metals, lower against the gas than experiments do, and was off by 0.38 eV on average (76% of their mean size, or 3.7 decades in a rate at 250 °C), and rev-vdW-DF2 by 0.30 eV (59%). A second check judged r²SCAN+rVV10's mean errors by pass marks that we fixed beforehand. Its measurements are mostly of small molecules, and its desorptions mostly of weakly bound ones, near 200 K. The 55 free-energy barriers to desorption from metals were 22% off, mostly too high, which passes, but is no better than guessing one value for all (rev-vdW-DF2 was 30% off, mostly too low, and misses). Without Au and Ag r²SCAN+rVV10's error is 32%, which would miss. The 31 on bare oxides and graphite were 18% off, which passes (rev-vdW-DF2 was 29% off, and misses). The 20 prefactors of desorption were 1.5 decades off, mostly too high, which only just passes, but is no better than guessing one value for all. The 16 free-energy barriers to a first reaction on metals were 26% off, mostly too low, which misses (rev-vdW-DF2 was 26% off, mostly too low, and misses). The 14 free-energy barriers to a layer's decomposition on metals were 51% off, mostly too high, which misses, and is no better than guessing one value for all (rev-vdW-DF2 was 50% off, and misses). The worst was four times too high, in a perfect layer that left its fragments no free site, and 3 more layers gave no value. The 10 chances that a precursor reacts at a collision were 4.2 decades off, too high in 8, which misses, and is no better than guessing one value for all (rev-vdW-DF2 was 4.0 decades off, too high in 8, and misses). About half of those references are our estimates from the dose that saturates a face, whereas the calculation is for its best site. The 12 chances that H₂ or CH₄ reacts at a collision with a metal were 1.6 decades off, too high in 12, which passes (rev-vdW-DF2 was 1.0 decades off, too high in 10, and passes). The 43 full layers' densities were 27% off, which misses. On metals the outcome was right for 42 of 43 molecules that react on heating, and 18 of 27 that leave whole, which misses. Another 5 of its slowest cases hadn't ended. No rate was checked for a precursor of Mo, Ru or Hf, on a native oxide, or for any precursor on a layer.", "The layer is one packing in a small periodic cell, on an ideal slab, and a missing molecule repeats in every cell. A real layer has a range of gaps, and boundaries and dirt, and can spread aside to make room. A co-reactant can also change it, as by hydrolysing a silane's remaining ligands. So these numbers don't say whether a real film grows. No barrier in a layer has been checked against a measurement.", "Forty cases on layers were searched again, from another seed and with twice the effort. In r²SCAN+rVV10, 76 bound states moved by 0.06 eV on average (5% of the binding), and three were lower by 0.2 to 0.9 eV. 126 reactions' tops moved by 0.15 eV (13% of their mean distance from the gas's level): 12 were lower by 0.2 to 1.3 eV, and 14 higher by 0.2 to 1.0. So the fastest rate at 250 °C moved over a hundredfold on 17 of 75 faces. Both searches share their potentials and their rules for sites, and can miss the same path.", "Outside the rates, energies are electronic ones, extrapolated to no smearing, with no zero-point, thermal or entropy terms and no spin–orbit coupling. They hold for this slab and coverage, and the slab's size wasn't varied for this case.", "These are calculated steps on ideal slabs, and no forecast of whether or where a film grows, even where the methods agree. A rule that we built on such steps called 22 of 50 published cases of selective deposition rightly (44%), where always saying “no selectivity” gets 25."], "doubts": ["This is one patch of 1.2 nm² of one glass, whose sites differ from each other and from other patches'."], "on_the_full_layer": {"the_layer_alone": {"room_above_the_roomiest_site_Å": 4.0, "gap_eV": {"r²SCAN+rVV10": 3.95, "HSE06-D3(BJ)": 4.79}, "band_edges_from_the_vacuum_eV": {"r²SCAN+rVV10": {"highest_filled": -5.41, "lowest_empty": -1.45}, "HSE06-D3(BJ)": {"highest_filled": -5.85, "lowest_empty": -1.06}}, "dipole_e_Å": 0.46}, "binding": {"value": {"quantity": "adsorption energy of the whole precursor, which is negative where it binds", "eV": {"r²SCAN+rVV10": -1.43, "HSE06-D3(BJ)": -1.5, "optB88-vdW": -1.63, "rev-vdW-DF2": -1.19, "ωB97M-V": -1.59}, "agreement": "The slab's 5 methods with dispersion agree on the sign, and span 0.44 eV, or 31% of r²SCAN+rVV10's value."}, "held_by": "bonding of its Hf to an inhibitor's N", "shortest_distances_Å": {"its Hf to an inhibitor's N": 2.5}, "height_of_its_Hf_above_the_undisturbed_layer's_highest_heavy_atom_Å": -0.3, "bader_charge_of_the_bound_molecule_e": -0.01}, "reactions": [{"sort": "exchange of its NMe₂ with the face's O–H", "equation": "O–H* + Hf(NMe₂)₄ → O–Hf(NMe₂)₃* + HNMe₂"}, {"sort": "a reaction in which the face's O–H bond parts", "equation": "Hf(NMe₂)₄ → HfC₈H₂₄N₄(H)*, with what it took from the face in brackets"}, {"sort": "an attack at the inhibitor's own N–H", "equation": "[C₃H₃N₂]H* + Hf(NMe₂)₄ → [C₃H₃N₂]Hf(NMe₂)₃* + HNMe₂", "outcome": "DFT converged a saddle, which in the learned potential leads from the whole precursor to the products. On the way in between the inhibitors, the potential found no hump that lay above both its own top of the reaction and a level 1.1 eV under the gas.", "values": [{"quantity": "energy of the saddle, from the layer and the gas apart", "eV": {"r²SCAN+rVV10": -0.97, "HSE06-D3(BJ)": -0.96, "optB88-vdW": -1.14, "rev-vdW-DF2": -0.8, "ωB97M-V": -1.0}, "agreement": "The slab's 5 methods with dispersion agree on the sign, and span 0.34 eV, or 35% of r²SCAN+rVV10's value."}, {"quantity": "barrier, from the bound precursor to the saddle", "eV": {"r²SCAN+rVV10": 0.46, "HSE06-D3(BJ)": 0.54, "optB88-vdW": 0.49, "rev-vdW-DF2": 0.39, "ωB97M-V": 0.59}, "agreement": "The slab's 5 methods with dispersion span 0.20 eV, or 43% of r²SCAN+rVV10's value."}, {"quantity": "reaction energy with all the products on the surface, from the layer and the gas apart", "eV": {"r²SCAN+rVV10": -1.83, "HSE06-D3(BJ)": -1.76, "optB88-vdW": -1.88, "rev-vdW-DF2": -1.5, "ωB97M-V": -2.09}, "agreement": "The slab's 5 methods with dispersion agree on the sign, and span 0.59 eV, or 32% of r²SCAN+rVV10's value."}, {"quantity": "reaction energy with its last product in the gas, from the layer and the gas apart", "eV": {"r²SCAN+rVV10": -1.21, "HSE06-D3(BJ)": -1.23, "optB88-vdW": -1.23, "rev-vdW-DF2": -1.03, "ωB97M-V": -1.29}, "agreement": "The slab's 5 methods with dispersion agree on the sign, and span 0.26 eV, or 21% of r²SCAN+rVV10's value."}], "states": [{"state": "the reaction's top", "energy_eV": -0.97, "lengths_Å": {"H93–N132": 1.49, "Hf130–N110": 3.69, "N110–H93": 1.14, "Hf130–N132": 2.21}, "height_of_its_Hf_above_the_undisturbed_layer's_highest_heavy_atom_Å": 0.6, "bonded_neighbours_Å": {"H93": "N110 1.14", "N110": "H93 1.14, C109 1.33, C106 1.37", "Hf130": "N150 2.01, N141 2.05, N159 2.09, N132 2.21, N126 2.47", "N132": "C133 1.46, C131 1.47, Hf130 2.21"}, "bader_charges_e": {"H93": 0.52, "N110": -1.35, "Hf130": 2.45, "N132": -1.24}, "gap_eV": {"r²SCAN+rVV10": 2.59, "HSE06-D3(BJ)": 3.56}, "dipole_e_Å": 0.12}, {"state": "the products on the surface", "energy_eV": -1.83, "lengths_Å": {"H93–N132": 1.03, "Hf130–N110": 2.36, "N110–H93": 2.48, "Hf130–N132": 2.41}, "height_of_its_Hf_above_the_undisturbed_layer's_highest_heavy_atom_Å": 0.8, "bonded_neighbours_Å": {"H93": "N132 1.03", "N110": "C109 1.33, C106 1.38, Hf130 2.36", "Hf130": "N141 2.06, N159 2.06, N150 2.08, N110 2.36, N132 2.41, N126 2.58", "N132": "H93 1.03, C133 1.47, C131 1.48, Hf130 2.41"}, "bader_charges_e": {"H93": 0.43, "N110": -1.35, "Hf130": 2.5, "N132": -1.13}, "gap_eV": {"r²SCAN+rVV10": 2.37, "HSE06-D3(BJ)": 3.34}, "dipole_e_Å": 0.19}, {"state": "the surface without what leaves", "energy_eV": -1.21, "lengths_Å": {"Hf130–N110": 2.2}, "height_of_its_Hf_above_the_undisturbed_layer's_highest_heavy_atom_Å": 0.7, "bonded_neighbours_Å": {"N110": "C109 1.33, C106 1.38, Hf130 2.20", "Hf130": "N150 2.02, N159 2.05, N141 2.05, N110 2.20, N126 2.49"}, "bader_charges_e": {"N110": -1.4, "Hf130": 2.46}, "gap_eV": {"r²SCAN+rVV10": 2.6, "HSE06-D3(BJ)": 3.58}, "dipole_e_Å": 0.16}]}], "not_searched": ["The clean face's reaction Hf(NMe₂)₄ → Hf(NMe₂)₃* + NMe₂* wasn't searched here."], "rates": {"celsius": [150, 250, 350], "gas_pressure_Pa": 10, "log10_collisions_with_a_site_per_second": [4.1, 4.1, 4.0], "the_whole_molecule": {"vibrations": "estimated", "entropy_of_adsorption_J_per_mol_K_at_250_C_and_1_bar": -265, "desorption": {"log10_prefactor_per_second_at_250_C": 21.7, "arrhenius_activation_energy_eV_at_250_C": {"r²SCAN+rVV10": 1.34, "rev-vdW-DF2": 1.09, "optB88-vdW": 1.54, "HSE06-D3(BJ)": 1.41, "ωB97M-V": 1.5}, "log10_rate_constant_per_second": {"r²SCAN+rVV10": [5.8, 8.9, 10.9], "rev-vdW-DF2": [8.7, 11.2, 12.9], "optB88-vdW": [3.4, 6.9, 9.3], "HSE06-D3(BJ)": [4.9, 8.1, 10.3], "ωB97M-V": [3.9, 7.3, 9.6], "spread": [5.3, 4.3, 3.6]}}, "log10_share_of_sites_taken_if_it_did_not_react": {"r²SCAN+rVV10": [-1.7, -4.8, -6.9], "rev-vdW-DF2": [-4.6, -7.1, -8.8], "optB88-vdW": [-0.1, -2.8, -5.2], "HSE06-D3(BJ)": [-0.8, -4.1, -6.3], "ωB97M-V": [-0.2, -3.2, -5.6], "spread": [4.5, 4.3, 3.6]}}, "reactions": [{"equation": "O–H* + Hf(NMe₂)₄ → O–Hf(NMe₂)₃* + HNMe₂"}, {"equation": "Hf(NMe₂)₄ → HfC₈H₂₄N₄(H)*, with what it took from the face in brackets"}, {"equation": "[C₃H₃N₂]H* + Hf(NMe₂)₄ → [C₃H₃N₂]Hf(NMe₂)₃* + HNMe₂, where the inhibitor's group is in square brackets", "vibrations": "calculated and estimated", "over_its_transition_state_from_the_bound_molecule": {"log10_prefactor_per_second_at_250_C": 13.3, "log10_rate_constant_per_second": {"r²SCAN+rVV10": [8.6, 9.5, 10.1], "rev-vdW-DF2": [9.4, 10.2, 10.7], "optB88-vdW": [8.2, 9.2, 9.9], "HSE06-D3(BJ)": [7.6, 8.7, 9.4], "ωB97M-V": [7.0, 8.2, 9.1], "spread": [2.4, 2.0, 1.6]}}, "log10_rate_per_site_per_second_if_it_were_the_only_reaction": {"r²SCAN+rVV10": [4.1, 4.0, 3.2], "rev-vdW-DF2": [4.1, 3.0, 1.9], "optB88-vdW": [4.1, 4.1, 4.0], "HSE06-D3(BJ)": [4.1, 4.0, 3.1], "ωB97M-V": [4.1, 4.0, 3.4], "spread": [0.0, 1.1, 2.1]}}]}}, "on_the_layer_with_one_molecule_missing": {"the_layer_alone": {"room_above_the_roomiest_site_Å": 4.1, "gap_eV": {"r²SCAN+rVV10": 4.01, "HSE06-D3(BJ)": 4.87}, "band_edges_from_the_vacuum_eV": {"r²SCAN+rVV10": {"highest_filled": -5.09, "lowest_empty": -1.08}, "HSE06-D3(BJ)": {"highest_filled": -5.54, "lowest_empty": -0.66}}, "dipole_e_Å": 0.71}, "binding": {"value": {"quantity": "adsorption energy of the whole precursor, which is negative where it binds", "eV": {"r²SCAN+rVV10": -1.27, "HSE06-D3(BJ)": -1.48, "optB88-vdW": -1.53, "rev-vdW-DF2": -1.06, "ωB97M-V": -1.42}, "agreement": "The slab's 5 methods with dispersion agree on the sign, and span 0.47 eV, or 37% of r²SCAN+rVV10's value."}, "held_by": "no bond or hydrogen bond, going by distances", "shortest_distances_Å": {"its H to the face's Hf": 2.62}, "height_of_its_Hf_above_the_undisturbed_layer's_highest_heavy_atom_Å": -0.1, "bader_charge_of_the_bound_molecule_e": 0.0, "notes_on_the_results": {"doubts": ["The precursor binds less strongly here than on the full layer. That layer's pose was tried here too, less the missing molecule, and did worse than there."]}}, "reactions": [{"sort": "exchange of its NMe₂ with the face's O–H", "equation": "O–H* + Hf(NMe₂)₄ → O–Hf(NMe₂)₃* + HNMe₂"}, {"sort": "a reaction in which the face's O–H bond parts", "equation": "Hf(NMe₂)₄ → HfC₈H₂₄N₄(H)*, with what it took from the face in brackets"}, {"sort": "an attack at the inhibitor's own N–H", "equation": "[C₃H₃N₂]H* + Hf(NMe₂)₄ → [C₃H₃N₂]Hf(NMe₂)₃* + HNMe₂"}, {"sort": "the reaction of a pose as DFT relaxed it", "equation": "Hf(NMe₂)₄ → its products* (H–N formed)"}], "not_searched": ["The clean face's reaction Hf(NMe₂)₄ → Hf(NMe₂)₃* + NMe₂* wasn't searched here."], "rates": {"celsius": [150, 250, 350], "gas_pressure_Pa": 10, "log10_collisions_with_a_site_per_second": [4.1, 4.1, 4.0], "the_whole_molecule": {"vibrations": "estimated", "entropy_of_adsorption_J_per_mol_K_at_250_C_and_1_bar": -215, "desorption": {"log10_prefactor_per_second_at_250_C": 19.1, "arrhenius_activation_energy_eV_at_250_C": {"r²SCAN+rVV10": 1.15, "rev-vdW-DF2": 0.94, "optB88-vdW": 1.42, "HSE06-D3(BJ)": 1.37, "ωB97M-V": 1.3}, "log10_rate_constant_per_second": {"r²SCAN+rVV10": [5.3, 8.0, 9.8], "rev-vdW-DF2": [7.9, 10.0, 11.5], "optB88-vdW": [2.2, 5.4, 7.6], "HSE06-D3(BJ)": [2.8, 5.9, 8.0], "ωB97M-V": [3.5, 6.5, 8.5], "spread": [5.7, 4.6, 3.9]}}, "log10_share_of_sites_taken_if_it_did_not_react": {"r²SCAN+rVV10": [-1.2, -3.9, -5.7], "rev-vdW-DF2": [-3.7, -5.9, -7.4], "optB88-vdW": [0.0, -1.4, -3.6], "HSE06-D3(BJ)": [0.0, -1.8, -4.0], "ωB97M-V": [-0.1, -2.4, -4.5], "spread": [3.7, 4.5, 3.8]}}, "reactions": [{"equation": "O–H* + Hf(NMe₂)₄ → O–Hf(NMe₂)₃* + HNMe₂"}, {"equation": "Hf(NMe₂)₄ → HfC₈H₂₄N₄(H)*, with what it took from the face in brackets"}, {"equation": "[C₃H₃N₂]H* + Hf(NMe₂)₄ → [C₃H₃N₂]Hf(NMe₂)₃* + HNMe₂, where the inhibitor's group is in square brackets", "vibrations": "calculated and estimated", "over_its_transition_state_from_the_bound_molecule": {"log10_prefactor_per_second_at_250_C": 10.7, "arrhenius_activation_energy_eV_at_250_C": {"optB88-vdW": 0.08, "HSE06-D3(BJ)": 0.2, "ωB97M-V": 0.15}, "log10_rate_constant_per_second": {"r²SCAN+rVV10": [11.0, 11.0, 10.9], "rev-vdW-DF2": [12.0, 11.8, 11.6], "optB88-vdW": [9.8, 10.0, 10.1], "HSE06-D3(BJ)": [8.4, 8.8, 9.1], "ωB97M-V": [8.9, 9.3, 9.5], "spread": [3.6, 3.0, 2.5]}}, "log10_reverse_rate_constant_per_second": {"r²SCAN+rVV10": [3.7, 5.7, 7.1], "rev-vdW-DF2": [5.1, 6.8, 8.0], "optB88-vdW": [4.2, 6.1, 7.4], "HSE06-D3(BJ)": [4.4, 6.3, 7.6], "ωB97M-V": [0.9, 3.4, 5.2], "spread": [4.2, 3.4, 2.8]}, "desorption_of_its_by_product": {"log10_rate_constant_per_second": {"r²SCAN+rVV10": ["at once", "at once", "at once"], "rev-vdW-DF2": ["at once", "at once", "at once"], "optB88-vdW": [12.8, "at once", "at once"], "HSE06-D3(BJ)": ["at once", "at once", "at once"], "ωB97M-V": ["at once", "at once", "at once"]}}, "log10_chance_that_a_colliding_molecule_reacts_before_it_leaves": {"r²SCAN+rVV10": [0.0, 0.0, 0.0], "rev-vdW-DF2": [0.0, 0.0, -0.2], "optB88-vdW": [0.0, 0.0, 0.0], "HSE06-D3(BJ)": [0.0, 0.0, 0.0], "ωB97M-V": [0.0, 0.0, 0.0], "spread": [0.0, 0.0, 0.2]}, "log10_rate_per_site_per_second_if_it_were_the_only_reaction": {"r²SCAN+rVV10": [4.1, 4.1, 4.0], "rev-vdW-DF2": [4.1, 4.1, 3.8], "optB88-vdW": [4.1, 4.1, 4.0], "HSE06-D3(BJ)": [4.1, 4.1, 4.0], "ωB97M-V": [4.1, 4.1, 4.0], "spread": [0.0, 0.0, 0.2]}}, {"equation": "Hf(NMe₂)₄ → its products* (H–N formed)"}]}}, "run_times": ["annealing of the layer with the learned potential PET-MAD and D3(BJ), 2 runs (123 to 129 atoms): 312 to 333 s each on 16 vCPUs (Intel Xeon).", "search for the precursor's poses on the layer with the learned potential PET-MAD and D3(BJ), 2 runs (160 to 166 atoms): 744 to 1,049 s each on 16 vCPUs (AMD EPYC, Intel Xeon).", "search for the precursor's reaction in the layer with the learned potential PET-MAD and D3(BJ), 6 runs (160 to 166 atoms): 2,702 to 4,450 s each on 16 vCPUs (AMD EPYC, Intel Xeon).", "r²SCAN+rVV10 relaxation of a molecule in the DFT code, with the learned potential PET-MAD choosing the steps (37 atoms): 101 s on 16 vCPUs (AMD EPYC).", "r²SCAN+rVV10 single point of a molecule in the DFT code, with a search for lower electronic states (37 atoms): 54 s on 16 vCPUs (AMD EPYC).", "r²SCAN+rVV10 relaxation, with the learned potential PET-MAD choosing the steps, 26 runs (123 to 166 atoms): 38 to 1,152 s each on 16 vCPUs (AMD EPYC, Intel Xeon).", "anneals by molecular dynamics, and relaxations with a learned potential, and not DFT, 11 runs (160 to 166 atoms): 42 to 200 s each on one shared H100.", "r²SCAN+rVV10 single point, with a search for lower electronic states, 22 runs (123 to 166 atoms): 214 to 1,062 s each on 16 vCPUs (AMD EPYC, Intel Xeon).", "r²SCAN+rVV10 search for a saddle in the DFT code, with the learned potential PET-MAD choosing the steps, 10 runs (160 to 166 atoms): 208 to 1,741 s each on 16 vCPUs (AMD EPYC, Intel Xeon).", "r²SCAN+rVV10 relaxation of a molecule in the DFT code, with the learned potential PET-MAD choosing the steps (10 atoms): 20 s on 8 vCPUs (AMD EPYC).", "r²SCAN+rVV10 single point of a molecule in the DFT code, with a search for lower electronic states (10 atoms): 21 s on 8 vCPUs (AMD EPYC).", "rev-vdW-DF2 single point, with a search for lower electronic states, 2 runs (123 to 129 atoms): 88 to 158 s each on 16 vCPUs (Intel Xeon).", "optB88-vdW single point, with a search for lower electronic states, 2 runs (123 to 129 atoms): 143 to 236 s each on 16 vCPUs (AMD EPYC, Intel Xeon).", "HSE06-D3(BJ) single point, with a search for lower electronic states, 2 runs (123 to 129 atoms): 623 to 634 s each on 16 vCPUs (AMD EPYC).", "ωB97M-V single point, with a search for lower electronic states, 2 runs (123 to 129 atoms): 1,746 to 3,089 s each on 16 vCPUs (AMD EPYC, Intel Xeon).", "rev-vdW-DF2 single point of a molecule in the DFT code, with a search for lower electronic states (37 atoms): 31 s on 16 vCPUs (AMD EPYC).", "optB88-vdW single point of a molecule in the DFT code, with a search for lower electronic states (37 atoms): 23 s on 16 vCPUs (AMD EPYC).", "HSE06-D3(BJ) single point of a molecule in the DFT code, with a search for lower electronic states (37 atoms): 22 s on one H200.", "ωB97M-V single point of a molecule in the DFT code, with a search for lower electronic states (37 atoms): 55 s on one H200.", "rev-vdW-DF2 single point of a molecule in the DFT code, with a search for lower electronic states (10 atoms): 14 s on 8 vCPUs (AMD EPYC).", "optB88-vdW single point of a molecule in the DFT code, with a search for lower electronic states (10 atoms): 15 s on 8 vCPUs (AMD EPYC).", "HSE06-D3(BJ) single point of a molecule in the DFT code, with a search for lower electronic states (10 atoms): 18 s on 8 vCPUs (AMD EPYC).", "ωB97M-V single point of a molecule in the DFT code, with a search for lower electronic states (10 atoms): 42 s on 8 vCPUs (AMD EPYC).", "rev-vdW-DF2 single points on 9 structures in the DFT code, with a search for lower electronic states (166 atoms): 1,659 s on 16 vCPUs (AMD EPYC).", "optB88-vdW single points on 9 structures in the DFT code, with a search for lower electronic states (166 atoms): 2,411 s on 16 vCPUs (Intel Xeon).", "HSE06-D3(BJ) single points on 9 structures in the DFT code, with a search for lower electronic states (166 atoms): 6,167 s on 16 vCPUs (AMD EPYC).", "ωB97M-V single points on 9 structures in the DFT code, with a search for lower electronic states (166 atoms): 21,621 s on 16 vCPUs (Intel Xeon).", "r²SCAN+rVV10 force constants by finite differences in the DFT code, 13 runs (37 to 166 atoms): 215 to 4,022 s each on 16 vCPUs (AMD EPYC, Intel Xeon).", "rev-vdW-DF2 single points on 10 structures in the DFT code, with a search for lower electronic states (160 atoms): 940 s on 16 vCPUs (AMD EPYC).", "optB88-vdW single points on 10 structures in the DFT code, with a search for lower electronic states (160 atoms): 963 s on 16 vCPUs (AMD EPYC).", "HSE06-D3(BJ) single points on 10 structures in the DFT code, with a search for lower electronic states (160 atoms): 5,575 s on 16 vCPUs (AMD EPYC).", "ωB97M-V single points on 10 structures in the DFT code, with a search for lower electronic states (160 atoms): 26,432 s on 16 vCPUs (Intel Xeon)."]}